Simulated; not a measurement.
{"formula": "Pd3BBi", "space_group": "Pm-3m", "property": "plasma frequency and Fermi velocity", "method": {"name": "r²SCAN", "program": "The DFT code and BoltzTraP2 26.3.1", "known_error": "In our tests on 28 metals, its plasma frequencies missed the measured ones by 13% in the median and were mostly too high, most of all in the magnets Fe and FeSn, at 1.7 and 2.6 times the measured."}, "notes": ["BoltzTraP2 interpolated the bands from 110 irreducible k-points. The sums over the Fermi surface are at 300 K, without spin–orbit coupling. The plasma frequency is Drude's, unscreened. All electrons are taken to have one mean free path λ, which isn't calculated. Correlations that make electrons heavier are left out."], "values": {"plasma_frequency_eV": 5.02, "rms_fermi_velocity_1e5_m_per_s": 5.78, "resistivity_times_mean_free_path_1e-16_ohm_m2": 12.2}, "structure": {"cell": {"a": 4.306}, "sites": [["Pd", "3c", 0, 0.5, 0.5], ["B", "1b", 0.5, 0.5, 0.5], ["Bi", "1a", 0, 0, 0]], "relaxed_in": "r²SCAN", "starting_structure": "a calculated one from the Alexandria database"}, "ground_state": {"method": "r²SCAN", "program": "dft", "energy_above_hull_meV_per_atom": 128, "magnetic_order": "none"}, "notes_on_the_results": {"notes": ["On their own k-mesh, these sums have 0.46 states per eV and atom at the Fermi level."]}, "run_times": {"this_property": ["r²SCAN single point with band energies, 3 runs (5 atoms, 9×9×9 k-mesh): from 5 s (bands at 110 k-points) to 16 s (bands at 320 k-points) on 4 vCPUs, summing to 29 s.", "BoltzTraP2, band interpolation and Boltzmann transport, 2 runs (5 atoms, 3 bands): 11 s (110 irreducible k-points) and 12 s (56 irreducible k-points) on 4 vCPUs (AMD EPYC).", "Together these used 3.5 vCPU-minutes."]}}